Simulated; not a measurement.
{"material": "amorphous Hf₀.₆La₀.₄O₁.₃₁N₀.₃₃ on GaN", "family": "amorphous insulators on GaN and silicon carbide", "design": {"channel": "GaN", "host": "Hf", "guest": "La", "share": 0.4, "nitrogen": 0.2}, "what": "one periodic stack of amorphous Hf₀.₆La₀.₄O₁.₃₁N₀.₃₃ and GaN(0001), with two interfaces", "formula": "Ga120Hf24La16H18N134O60", "method": "Quenched from the melt with the learned potential PET-MAD, and partly relaxed in r²SCAN with the channel's inner planes held. The barriers use this stack's line-up, HSE06 edges for the channel, and dielectric-dependent PBE0 edges for the vibrating glass. The channel is two mirrored halves, whose backs are capped with hydrogen and face each other across a gap.", "check_against_measurements": {"summary": "Barriers for holes were compared with 18 photoemission values from three groups, mostly of simple oxides on GaN. A change of insulator within one group's values was 0.63 eV off, against 1.03 eV for predicting no change, but among the metal oxides alone it was hardly better than predicting no change. Barriers for electrons failed the same check (1.6 eV off, no better than no change), and oxynitrides, the interface's own dipole and the other properties are unchecked.", "properties": {"barrier for holes": {"bar": "missed, with an error in a change of 0.63 eV, where 0.5 was allowed and predicting no change gives 1.03", "least_change_taken_as_resolved": "0.65 eV"}}, "failed": {"barrier for electrons": "an error in a change of 1.63 eV, against a bar of 0.50 and 1.60 for predicting no change"}}, "known_limit": "Against 12 measured cases on GaN and SiC, ten of this method's conduction edges were within about 0.8 eV, as often high as low. MgO's was about 3 eV too low, and that of an oxide of Al and Ti 1.5 eV too high. So a change in the barrier for electrons between insulators was no better than predicting none.", "caveats": ["By our own rule, a cell is partly crystallised if its cations' strongest Bragg peak is over half a perfect crystal's. Glassy ones have 0.15 to 0.4 of it, and some lie between.", "The hybrid's gaps of these glasses can miss those of real films by about 2 eV either way. Silica's is 9.9 eV against a measured 8.9 (Afanas'ev and Stesmans, 2000), and MgO's barriers on GaN are 2.3 eV for holes and 0.1 for electrons, against a measured 1.2 and 2.8 (Supardan and colleagues, 2019)."], "against_photoemission": "This very pair wasn't compared. In the check's HfO₂ on GaN, the barrier for holes is 0.31 eV above the median of 2 series of measurements (whose values span 1.3 eV). Nitrogen moves the valence edge, and this design may miss by another amount.", "quench_ps": 13.8, "partly_crystallised": false, "strongest_bragg_peak_of_the_cations": 0.279, "barriers_ev": {"electrons": 1.547, "holes": -0.289}, "r2scan_gap_at_one_k_point_ev": 1.306, "largest_force_left_ev_angstrom": 0.056, "structure_from_learned_potential": {"lattice_angstrom": [[9.567, 5.524, 0.0], [-9.567, 5.524, 0.0], [0.0, 0.0, 47.108]], "sites_fractional": [["Ga", 0.9958, 0.4996, 0.5959], ["Ga", 0.1585, 0.8337, 0.5965], ["Ga", 0.997, 0.0015, 0.5938], ["Ga", 0.1627, 0.3286, 0.5953], ["Ga", 0.3236, 0.6587, 0.5973], ["Ga", 0.3316, 0.1609, 0.5942], ["Ga", 0.4939, 0.4906, 0.5959], ["Ga", 0.6655, 0.8337, 0.5857], ["Ga", 0.4905, 0.9946, 0.5953], ["Ga", 0.6667, 0.338, 0.5935], ["Ga", 0.8308, 0.6689, 0.5999], ["Ga", 0.8276, 0.1676, 0.5929], ["N", 0.1642, 0.6684, 0.5828], ["N", 0.3268, 0.992, 0.5811], ["N", 0.1652, 0.1649, 0.5813], ["N", 0.331, 0.4976, 0.5825], ["N", 0.4936, 0.8278, 0.5828], ["N", 0.4975, 0.3308, 0.5808], ["N", 0.6625, 0.6632, 0.5828], ["N", 0.8305, 0.0019, 0.5799], ["N", 0.6576, 0.1642, 0.5816], ["N", 0.8333, 0.5065, 0.5822], ["N", 0.9918, 0.8312, 0.5822], ["N", 0.997, 0.3323, 0.5815], ["Ga", 0.1663, 0.6673, 0.5411], ["Ga", 0.3318, 0.9987, 0.5401], ["Ga", 0.1671, 0.1671, 0.5401], ["Ga", 0.3332, 0.4998, 0.5409], ["Ga", 0.4961, 0.8324, 0.5397], ["Ga", 0.4995, 0.3328, 0.5399], ["Ga", 0.6668, 0.6629, 0.54], ["Ga", 0.8356, 0.0024, 0.5384], ["Ga", 0.665, 0.1665, 0.5401], ["Ga", 0.8343, 0.5018, 0.5408], ["Ga", 0.9989, 0.8321, 0.5409], ["Ga", 0.0007, 0.3343, 0.5402], ["N", 0.0, 0.5, 0.5269], ["N", 0.1667, 0.8333, 0.5269], ["N", 0.0, 0.0, 0.5269], ["N", 0.1667, 0.3333, 0.5269], ["N", 0.3333, 0.6667, 0.5269], ["N", 0.3333, 0.1667, 0.5269], ["N", 0.5, 0.5, 0.5269], ["N", 0.6667, 0.8333, 0.5269], ["N", 0.5, 0.0, 0.5269], ["N", 0.6667, 0.3333, 0.5269], ["N", 0.8333, 0.6667, 0.5269], ["N", 0.8333, 0.1667, 0.5269], ["Ga", 0.0, 0.5, 0.4853], ["Ga", 0.1667, 0.8333, 0.4853], ["Ga", 0.0, 0.0, 0.4853], ["Ga", 0.1667, 0.3333, 0.4853], ["Ga", 0.3333, 0.6667, 0.4853], ["Ga", 0.3333, 0.1667, 0.4853], ["Ga", 0.5, 0.5, 0.4853], ["Ga", 0.6667, 0.8333, 0.4853], ["Ga", 0.5, 0.0, 0.4853], ["Ga", 0.6667, 0.3333, 0.4853], ["Ga", 0.8333, 0.6667, 0.4853], ["Ga", 0.8333, 0.1667, 0.4853], ["N", 0.1667, 0.6667, 0.4718], ["N", 0.3333, 1.0, 0.4718], ["N", 0.1667, 0.1667, 0.4718], ["N", 0.3333, 0.5, 0.4718], ["N", 0.5, 0.8333, 0.4718], ["N", 0.5, 0.3333, 0.4718], ["N", 0.6667, 0.6667, 0.4718], ["N", 0.8333, 1.0, 0.4718], ["N", 0.6667, 0.1667, 0.4718], ["N", 0.8333, 0.5, 0.4718], ["N", 0.0, 0.8333, 0.4718], ["N", 1.0, 0.3333, 0.4718], ["Ga", 0.1667, 0.6667, 0.4302], ["Ga", 0.3333, 1.0, 0.4302], ["Ga", 0.1667, 0.1667, 0.4302], ["Ga", 0.3333, 0.5, 0.4302], ["Ga", 0.5, 0.8333, 0.4302], ["Ga", 0.5, 0.3333, 0.4302], ["Ga", 0.6667, 0.6667, 0.4302], ["Ga", 0.8333, 1.0, 0.4302], ["Ga", 0.6667, 0.1667, 0.4302], ["Ga", 0.8333, 0.5, 0.4302], ["Ga", 0.0, 0.8333, 0.4302], ["Ga", 1.0, 0.3333, 0.4302], ["N", 0.0, 0.5, 0.4166], ["N", 0.1667, 0.8333, 0.4166], ["N", 0.0, 0.0, 0.4166], ["N", 0.1667, 0.3333, 0.4166], ["N", 0.3333, 0.6667, 0.4166], ["N", 0.3333, 0.1667, 0.4166], ["N", 0.5, 0.5, 0.4166], ["N", 0.6667, 0.8333, 0.4166], ["N", 0.5, 0.0, 0.4166], ["N", 0.6667, 0.3333, 0.4166], ["N", 0.8333, 0.6667, 0.4166], ["N", 0.8333, 0.1667, 0.4166], ["Ga", 0.0, 0.5, 0.3751], ["Ga", 0.1667, 0.8333, 0.3751], ["Ga", 0.0, 0.0, 0.3751], ["Ga", 0.1667, 0.3333, 0.3751], ["Ga", 0.3333, 0.6667, 0.3751], ["Ga", 0.3333, 0.1667, 0.3751], ["Ga", 0.5, 0.5, 0.3751], ["Ga", 0.6667, 0.8333, 0.3751], ["Ga", 0.5, 0.0, 0.3751], ["Ga", 0.6667, 0.3333, 0.3751], ["Ga", 0.8333, 0.6667, 0.3751], ["Ga", 0.8333, 0.1667, 0.3751], ["N", 0.1667, 0.6667, 0.3615], ["N", 0.3333, 1.0, 0.3615], ["N", 0.1667, 0.1667, 0.3615], ["N", 0.3333, 0.5, 0.3615], ["N", 0.5, 0.8333, 0.3615], ["N", 0.5, 0.3333, 0.3615], ["N", 0.6667, 0.6667, 0.3615], ["N", 0.8333, 1.0, 0.3615], ["N", 0.6667, 0.1667, 0.3615], ["N", 0.8333, 0.5, 0.3615], ["N", 0.0, 0.8333, 0.3615], ["N", 1.0, 0.3333, 0.3615], ["H", 0.3333, 1.0, 0.3398], ["H", 0.1667, 0.1667, 0.3398], ["H", 0.3333, 0.5, 0.3398], ["H", 0.5, 0.8333, 0.3398], ["H", 0.6667, 0.6667, 0.3398], ["H", 0.6667, 0.1667, 0.3398], ["H", 0.8333, 0.5, 0.3398], ["H", 0.0, 0.8333, 0.3398], ["H", 1.0, 0.3333, 0.3398], ["Ga", 0.9947, 0.4989, 0.0062], ["Ga", 0.1803, 0.8312, 0.9978], ["Ga", 0.0049, 0.0004, 0.0019], ["Ga", 0.1795, 0.3396, 0.9963], ["Ga", 0.3357, 0.6839, 0.9983], ["Ga", 0.3331, 0.1681, 0.9991], ["Ga", 0.5148, 0.5069, 0.9973], ["Ga", 0.6736, 0.8365, 0.0014], ["Ga", 0.4771, 0.9725, 0.9996], ["Ga", 0.6667, 0.3295, 0.9992], ["Ga", 0.8501, 0.6719, 0.9999], ["Ga", 0.8303, 0.1605, 0.0063], ["N", 0.1618, 0.6591, 0.0151], ["N", 0.3338, 0.006, 0.0145], ["N", 0.1708, 0.1737, 0.0134], ["N", 0.3419, 0.5113, 0.0098], ["N", 0.5057, 0.8297, 0.0156], ["N", 0.5017, 0.3338, 0.0125], ["N", 0.6803, 0.6719, 0.0129], ["N", 0.8397, 0.0014, 0.0157], ["N", 0.6576, 0.1539, 0.0116], ["N", 0.8276, 0.4932, 0.0152], ["N", 0.0149, 0.8387, 0.0137], ["N", 0.0023, 0.3316, 0.0106], ["Ga", 0.1679, 0.668, 0.0561], ["Ga", 0.3328, 0.0011, 0.0553], ["Ga", 0.1681, 0.1679, 0.0548], ["Ga", 0.3356, 0.5028, 0.0532], ["Ga", 0.5006, 0.833, 0.056], ["Ga", 0.4994, 0.3332, 0.0543], ["Ga", 0.6682, 0.6668, 0.0546], ["Ga", 0.8338, 0.9983, 0.0567], ["Ga", 0.6628, 0.1646, 0.055], ["Ga", 0.8311, 0.4994, 0.0562], ["Ga", 0.0027, 0.8338, 0.0549], ["Ga", 0.0025, 0.3335, 0.0558], ["N", 0.0, 0.5, 0.0687], ["N", 0.1667, 0.8333, 0.0687], ["N", 0.0, 0.0, 0.0687], ["N", 0.1667, 0.3333, 0.0687], ["N", 0.3333, 0.6667, 0.0687], ["N", 0.3333, 0.1667, 0.0687], ["N", 0.5, 0.5, 0.0687], ["N", 0.6667, 0.8333, 0.0687], ["N", 0.5, 0.0, 0.0687], ["N", 0.6667, 0.3333, 0.0687], ["N", 0.8333, 0.6667, 0.0687], ["N", 0.8333, 0.1667, 0.0687], ["Ga", 0.0, 0.5, 0.1103], ["Ga", 0.1667, 0.8333, 0.1103], ["Ga", 0.0, 0.0, 0.1103], ["Ga", 0.1667, 0.3333, 0.1103], ["Ga", 0.3333, 0.6667, 0.1103], ["Ga", 0.3333, 0.1667, 0.1103], ["Ga", 0.5, 0.5, 0.1103], ["Ga", 0.6667, 0.8333, 0.1103], ["Ga", 0.5, 0.0, 0.1103], ["Ga", 0.6667, 0.3333, 0.1103], ["Ga", 0.8333, 0.6667, 0.1103], ["Ga", 0.8333, 0.1667, 0.1103], ["N", 0.1667, 0.6667, 0.1239], ["N", 0.3333, 1.0, 0.1239], ["N", 0.1667, 0.1667, 0.1239], ["N", 0.3333, 0.5, 0.1239], ["N", 0.5, 0.8333, 0.1239], ["N", 0.5, 0.3333, 0.1239], ["N", 0.6667, 0.6667, 0.1239], ["N", 0.8333, 1.0, 0.1239], ["N", 0.6667, 0.1667, 0.1239], ["N", 0.8333, 0.5, 0.1239], ["N", 0.0, 0.8333, 0.1239], ["N", 1.0, 0.3333, 0.1239], ["Ga", 0.1667, 0.6667, 0.1654], ["Ga", 0.3333, 1.0, 0.1654], ["Ga", 0.1667, 0.1667, 0.1654], ["Ga", 0.3333, 0.5, 0.1654], ["Ga", 0.5, 0.8333, 0.1654], ["Ga", 0.5, 0.3333, 0.1654], ["Ga", 0.6667, 0.6667, 0.1654], ["Ga", 0.8333, 1.0, 0.1654], ["Ga", 0.6667, 0.1667, 0.1654], ["Ga", 0.8333, 0.5, 0.1654], ["Ga", 0.0, 0.8333, 0.1654], ["Ga", 1.0, 0.3333, 0.1654], ["N", 0.0, 0.5, 0.179], ["N", 0.1667, 0.8333, 0.179], ["N", 0.0, 0.0, 0.179], ["N", 0.1667, 0.3333, 0.179], ["N", 0.3333, 0.6667, 0.179], ["N", 0.3333, 0.1667, 0.179], ["N", 0.5, 0.5, 0.179], ["N", 0.6667, 0.8333, 0.179], ["N", 0.5, 0.0, 0.179], ["N", 0.6667, 0.3333, 0.179], ["N", 0.8333, 0.6667, 0.179], ["N", 0.8333, 0.1667, 0.179], ["Ga", 0.0, 0.5, 0.2205], ["Ga", 0.1667, 0.8333, 0.2205], ["Ga", 0.0, 0.0, 0.2205], ["Ga", 0.1667, 0.3333, 0.2205], ["Ga", 0.3333, 0.6667, 0.2205], ["Ga", 0.3333, 0.1667, 0.2205], ["Ga", 0.5, 0.5, 0.2205], ["Ga", 0.6667, 0.8333, 0.2205], ["Ga", 0.5, 0.0, 0.2205], ["Ga", 0.6667, 0.3333, 0.2205], ["Ga", 0.8333, 0.6667, 0.2205], ["Ga", 0.8333, 0.1667, 0.2205], ["N", 0.1667, 0.6667, 0.2341], ["N", 0.3333, 1.0, 0.2341], ["N", 0.1667, 0.1667, 0.2341], ["N", 0.3333, 0.5, 0.2341], ["N", 0.5, 0.8333, 0.2341], ["N", 0.5, 0.3333, 0.2341], ["N", 0.6667, 0.6667, 0.2341], ["N", 0.8333, 1.0, 0.2341], ["N", 0.6667, 0.1667, 0.2341], ["N", 0.8333, 0.5, 0.2341], ["N", 0.0, 0.8333, 0.2341], ["N", 1.0, 0.3333, 0.2341], ["H", 0.3333, 1.0, 0.2558], ["H", 0.1667, 0.1667, 0.2558], ["H", 0.3333, 0.5, 0.2558], ["H", 0.5, 0.8333, 0.2558], ["H", 0.6667, 0.6667, 0.2558], ["H", 0.6667, 0.1667, 0.2558], ["H", 0.8333, 0.5, 0.2558], ["H", 0.0, 0.8333, 0.2558], ["H", 1.0, 0.3333, 0.2558], ["O", 0.9718, 0.0068, 0.6322], ["N", 0.793, 0.5697, 0.7611], ["O", 0.5487, 0.3262, 0.7427], ["O", 0.345, 0.1482, 0.6318], ["O", 0.2211, 0.2128, 0.7347], ["N", 0.5467, 0.8809, 0.8472], ["La", 0.9886, 0.5856, 0.7219], ["Hf", 0.6348, 0.8365, 0.9266], ["N", 0.0974, 0.4216, 0.7439], ["Hf", 0.6361, 0.1609, 0.6517], ["O", 0.5412, 0.2516, 0.6794], ["N", 0.7403, 0.2353, 0.7877], ["Hf", 0.9708, 0.0363, 0.8822], ["O", 0.4798, 0.4564, 0.8654], ["N", 0.3256, 0.8278, 0.9713], ["N", 0.0586, 0.0898, 0.6865], ["O", 0.4845, 0.306, 0.7993], ["Hf", 0.5163, 0.2823, 0.8678], ["O", 0.4881, 0.9802, 0.6351], ["La", 0.7805, 0.5285, 0.933], ["La", 0.3194, 0.2614, 0.6653], ["O", 0.7092, 0.9494, 0.7872], ["O", 0.3332, 0.6934, 0.7632], ["Hf", 0.9953, 0.3585, 0.8979], ["La", 0.664, 0.7288, 0.8604], ["Hf", 0.3761, 0.0935, 0.8146], ["O", 0.3157, 0.1482, 0.9586], ["La", 0.9341, 0.7039, 0.8016], ["N", 0.7002, 0.1223, 0.6876], ["N", 0.4184, 0.9316, 0.801], ["Hf", 0.3436, 0.7977, 0.8381], ["O", 0.694, 0.3245, 0.9608], ["O", 0.5624, 0.5504, 0.6877], ["O", 0.2765, 0.3818, 0.7924], ["O", 0.2574, 0.7969, 0.8779], ["O", 0.2523, 0.4105, 0.6893], ["O", 0.463, 0.498, 0.7502], ["O", 0.5676, 0.3534, 0.9085], ["O", 0.7838, 0.4621, 0.8204], ["La", 0.2565, 0.395, 0.849], ["La", 0.2861, 0.8374, 0.6712], ["Hf", 0.6057, 0.2025, 0.7159], ["O", 0.691, 0.3515, 0.633], ["O", 0.6889, 0.8919, 0.9648], ["O", 0.7714, 0.9015, 0.6749], ["La", 0.511, 0.141, 0.9368], ["O", 0.0331, 0.536, 0.7996], ["Hf", 0.3616, 0.2997, 0.7656], ["O", 0.0655, 0.1749, 0.8523], ["N", 0.1225, 0.0148, 0.903], ["O", 0.2205, 0.4678, 0.8954], ["O", 0.135, 0.848, 0.6355], ["O", 0.903, 0.8885, 0.8504], ["Hf", 0.1376, 0.4681, 0.6577], ["Hf", 0.0866, 0.2553, 0.7121], ["O", 0.6715, 0.6831, 0.9091], ["La", 0.5701, 0.7061, 0.7853], ["Hf", 0.9017, 0.2681, 0.7591], ["O", 0.3006, 0.0718, 0.7727], ["Hf", 0.8894, 0.3535, 0.8244], ["O", 0.0127, 0.1902, 0.9127], ["O", 0.5099, 0.4812, 0.6351], ["O", 0.5654, 0.513, 0.9602], ["N", 0.8141, 0.6784, 0.6406], ["O", 0.3085, 0.6143, 0.822], ["O", 0.7072, 0.6837, 0.8144], ["Hf", 0.9862, 0.8576, 0.6596], ["O", 0.475, 0.7807, 0.6896], ["La", 0.4278, 0.4705, 0.9217], ["O", 0.5562, 0.9625, 0.9157], ["La", 0.6702, 0.9409, 0.7192], ["O", 0.7782, 0.2442, 0.8934], ["N", 0.564, 0.1643, 0.8387], ["O", 0.3202, 0.1726, 0.8503], ["La", 0.3553, 0.5942, 0.7193], ["N", 0.4762, 0.0021, 0.7304], ["O", 0.3214, 0.6469, 0.6371], ["Hf", 0.9021, 0.0971, 0.662], ["O", 0.9112, 0.1193, 0.7376], ["O", 0.7994, 0.3275, 0.7329], ["O", 0.0116, 0.4972, 0.6341], ["O", 0.7994, 0.1382, 0.8394], ["O", 0.2209, 0.9124, 0.834], ["La", 0.9411, 0.0439, 0.8112], ["O", 0.7976, 0.1472, 0.6314], ["Hf", 0.6352, 0.0588, 0.8772], ["La", 0.2422, 0.6909, 0.9221], ["O", 0.0072, 0.2938, 0.7981], ["O", 0.1741, 0.6128, 0.6898], ["O", 0.0191, 0.417, 0.8571], ["O", 0.9783, 0.9105, 0.7803], ["O", 0.9845, 0.2979, 0.68], ["Hf", 0.6801, 0.3808, 0.7829], ["O", 0.9256, 0.6627, 0.966], ["O", 0.775, 0.5223, 0.6986], ["O", 0.1308, 0.7841, 0.7533], ["O", 0.0041, 0.5125, 0.9201], ["N", 0.4462, 0.0926, 0.8893], ["Hf", 0.3363, 0.8917, 0.7612], ["O", 0.1663, 0.3264, 0.6343], ["N", 0.0685, 0.8177, 0.694], ["O", 0.4381, 0.6804, 0.9293], ["O", 0.9924, 0.0064, 0.9634], ["Hf", 0.6315, 0.0471, 0.8121], ["La", 0.5664, 0.7169, 0.6542], ["Hf", 0.1829, 0.5037, 0.7843], ["O", 0.6651, 0.7382, 0.7372], ["Hf", 0.6538, 0.5513, 0.7294], ["O", 0.2054, 0.3322, 0.9574], ["La", 0.075, 0.9573, 0.7352], ["Hf", 0.6812, 0.4941, 0.6604], ["O", 0.7579, 0.9529, 0.8906], ["Hf", 0.1362, 0.1365, 0.94], ["Hf", 0.2491, 0.983, 0.8761]]}, "structure_after_r2scan": {"lattice_angstrom": [[9.567, 5.524, 0.0], [-9.567, 5.524, 0.0], [0.0, 0.0, 47.108]], "sites_fractional": [["Ga", 0.997, 0.5004, 0.5965], ["Ga", 0.1596, 0.8342, 0.597], ["Ga", 0.9993, 0.0022, 0.594], ["Ga", 0.1634, 0.3294, 0.5959], ["Ga", 0.3248, 0.6596, 0.5977], ["Ga", 0.3322, 0.162, 0.595], ["Ga", 0.495, 0.4918, 0.5965], ["Ga", 0.6667, 0.8346, 0.5858], ["Ga", 0.4919, 0.9961, 0.596], ["Ga", 0.668, 0.3396, 0.5941], ["Ga", 0.8321, 0.6701, 0.6006], ["Ga", 0.8292, 0.169, 0.5935], ["N", 0.1654, 0.6691, 0.5829], ["N", 0.328, 0.9933, 0.5814], ["N", 0.1667, 0.1664, 0.5813], ["N", 0.3317, 0.4982, 0.5826], ["N", 0.4947, 0.8292, 0.5827], ["N", 0.4986, 0.3318, 0.5812], ["N", 0.6635, 0.664, 0.5828], ["N", 0.8321, 0.0032, 0.5802], ["N", 0.6592, 0.1657, 0.5818], ["N", 0.8345, 0.5074, 0.5824], ["N", 0.9933, 0.8319, 0.5823], ["N", 0.9981, 0.3334, 0.5816], ["Ga", 0.1663, 0.6674, 0.5414], ["Ga", 0.3318, 0.9988, 0.5406], ["Ga", 0.1674, 0.1675, 0.5404], ["Ga", 0.3331, 0.4997, 0.5412], ["Ga", 0.496, 0.8326, 0.54], ["Ga", 0.4996, 0.3328, 0.5403], ["Ga", 0.667, 0.6629, 0.5403], ["Ga", 0.8359, 0.0028, 0.5389], ["Ga", 0.6651, 0.1668, 0.5405], ["Ga", 0.8345, 0.502, 0.5412], ["Ga", 0.999, 0.832, 0.5411], ["Ga", 0.0008, 0.3345, 0.5406], ["N", 0.0, 0.5, 0.5269], ["N", 0.1667, 0.8333, 0.5269], ["N", 0.0, 0.0, 0.5269], ["N", 0.1667, 0.3333, 0.5269], ["N", 0.3333, 0.6667, 0.5269], ["N", 0.3333, 0.1667, 0.5269], ["N", 0.5, 0.5, 0.5269], ["N", 0.6667, 0.8333, 0.5269], ["N", 0.5, 0.0, 0.5269], ["N", 0.6667, 0.3333, 0.5269], ["N", 0.8333, 0.6667, 0.5269], ["N", 0.8333, 0.1667, 0.5269], ["Ga", 0.0, 0.5, 0.4853], ["Ga", 0.1667, 0.8333, 0.4853], ["Ga", 0.0, 0.0, 0.4853], ["Ga", 0.1667, 0.3333, 0.4853], ["Ga", 0.3333, 0.6667, 0.4853], ["Ga", 0.3333, 0.1667, 0.4853], ["Ga", 0.5, 0.5, 0.4853], ["Ga", 0.6667, 0.8333, 0.4853], ["Ga", 0.5, 0.0, 0.4853], ["Ga", 0.6667, 0.3333, 0.4853], ["Ga", 0.8333, 0.6667, 0.4853], ["Ga", 0.8333, 0.1667, 0.4853], ["N", 0.1667, 0.6667, 0.4718], ["N", 0.3333, 1.0, 0.4718], ["N", 0.1667, 0.1667, 0.4718], ["N", 0.3333, 0.5, 0.4718], ["N", 0.5, 0.8333, 0.4718], ["N", 0.5, 0.3333, 0.4718], ["N", 0.6667, 0.6667, 0.4718], ["N", 0.8333, 1.0, 0.4718], ["N", 0.6667, 0.1667, 0.4718], ["N", 0.8333, 0.5, 0.4718], ["N", 0.0, 0.8333, 0.4718], ["N", 1.0, 0.3333, 0.4718], ["Ga", 0.1667, 0.6667, 0.4302], ["Ga", 0.3333, 1.0, 0.4302], ["Ga", 0.1667, 0.1667, 0.4302], ["Ga", 0.3333, 0.5, 0.4302], ["Ga", 0.5, 0.8333, 0.4302], ["Ga", 0.5, 0.3333, 0.4302], ["Ga", 0.6667, 0.6667, 0.4302], ["Ga", 0.8333, 1.0, 0.4302], ["Ga", 0.6667, 0.1667, 0.4302], ["Ga", 0.8333, 0.5, 0.4302], ["Ga", 0.0, 0.8333, 0.4302], ["Ga", 1.0, 0.3333, 0.4302], ["N", 0.0, 0.5, 0.4166], ["N", 0.1667, 0.8333, 0.4166], ["N", 0.0, 0.0, 0.4166], ["N", 0.1667, 0.3333, 0.4166], ["N", 0.3333, 0.6667, 0.4166], ["N", 0.3333, 0.1667, 0.4166], ["N", 0.5, 0.5, 0.4166], ["N", 0.6667, 0.8333, 0.4166], ["N", 0.5, 0.0, 0.4166], ["N", 0.6667, 0.3333, 0.4166], ["N", 0.8333, 0.6667, 0.4166], ["N", 0.8333, 0.1667, 0.4166], ["Ga", 0.0, 0.5, 0.3751], ["Ga", 0.1667, 0.8333, 0.3751], ["Ga", 0.0, 0.0, 0.3751], ["Ga", 0.1667, 0.3333, 0.3751], ["Ga", 0.3333, 0.6667, 0.3751], ["Ga", 0.3333, 0.1667, 0.3751], ["Ga", 0.5, 0.5, 0.3751], ["Ga", 0.6667, 0.8333, 0.3751], ["Ga", 0.5, 0.0, 0.3751], ["Ga", 0.6667, 0.3333, 0.3751], ["Ga", 0.8333, 0.6667, 0.3751], ["Ga", 0.8333, 0.1667, 0.3751], ["N", 0.1667, 0.6667, 0.3615], ["N", 0.3333, 1.0, 0.3615], ["N", 0.1667, 0.1667, 0.3615], ["N", 0.3333, 0.5, 0.3615], ["N", 0.5, 0.8333, 0.3615], ["N", 0.5, 0.3333, 0.3615], ["N", 0.6667, 0.6667, 0.3615], ["N", 0.8333, 1.0, 0.3615], ["N", 0.6667, 0.1667, 0.3615], ["N", 0.8333, 0.5, 0.3615], ["N", 0.0, 0.8333, 0.3615], ["N", 1.0, 0.3333, 0.3615], ["H", 0.3333, 1.0, 0.3398], ["H", 0.1667, 0.1667, 0.3398], ["H", 0.3333, 0.5, 0.3398], ["H", 0.5, 0.8333, 0.3398], ["H", 0.6667, 0.6667, 0.3398], ["H", 0.6667, 0.1667, 0.3398], ["H", 0.8333, 0.5, 0.3398], ["H", 0.0, 0.8333, 0.3398], ["H", 1.0, 0.3333, 0.3398], ["Ga", 0.9907, 0.5125, 0.0001], ["Ga", 0.1819, 0.8293, 0.9976], ["Ga", 0.0051, 0.9999, 0.002], ["Ga", 0.1793, 0.3406, 0.9962], ["Ga", 0.3362, 0.6836, 0.9986], ["Ga", 0.3334, 0.1674, 0.9992], ["Ga", 0.5177, 0.5069, 0.9974], ["Ga", 0.6762, 0.8399, 0.0015], ["Ga", 0.4773, 0.972, 0.9997], ["Ga", 0.6666, 0.3291, 0.0001], ["Ga", 0.8509, 0.6655, 0.0017], ["Ga", 0.8326, 0.1644, 0.0048], ["N", 0.1628, 0.6589, 0.0152], ["N", 0.3334, 0.0051, 0.0147], ["N", 0.1706, 0.1734, 0.0134], ["N", 0.3444, 0.5113, 0.0099], ["N", 0.5072, 0.8297, 0.0157], ["N", 0.5009, 0.3329, 0.0128], ["N", 0.6829, 0.6744, 0.0128], ["N", 0.8425, 0.0053, 0.0157], ["N", 0.6576, 0.1529, 0.0119], ["N", 0.8231, 0.4893, 0.017], ["N", 0.0138, 0.8367, 0.0135], ["N", 0.0024, 0.3397, 0.009], ["Ga", 0.1666, 0.6664, 0.0555], ["Ga", 0.3326, 0.0009, 0.0552], ["Ga", 0.1681, 0.1681, 0.0546], ["Ga", 0.3358, 0.5029, 0.053], ["Ga", 0.5004, 0.8327, 0.0559], ["Ga", 0.4996, 0.333, 0.0543], ["Ga", 0.6686, 0.6672, 0.0545], ["Ga", 0.8343, 0.9995, 0.0564], ["Ga", 0.6632, 0.1642, 0.0547], ["Ga", 0.832, 0.4986, 0.0567], ["Ga", 0.003, 0.8339, 0.0548], ["Ga", 0.0027, 0.3363, 0.0541], ["N", 0.0, 0.5, 0.0687], ["N", 0.1667, 0.8333, 0.0687], ["N", 0.0, 0.0, 0.0687], ["N", 0.1667, 0.3333, 0.0687], ["N", 0.3333, 0.6667, 0.0687], ["N", 0.3333, 0.1667, 0.0687], ["N", 0.5, 0.5, 0.0687], ["N", 0.6667, 0.8333, 0.0687], ["N", 0.5, 0.0, 0.0687], ["N", 0.6667, 0.3333, 0.0687], ["N", 0.8333, 0.6667, 0.0687], ["N", 0.8333, 0.1667, 0.0687], ["Ga", 0.0, 0.5, 0.1103], ["Ga", 0.1667, 0.8333, 0.1103], ["Ga", 0.0, 0.0, 0.1103], ["Ga", 0.1667, 0.3333, 0.1103], ["Ga", 0.3333, 0.6667, 0.1103], ["Ga", 0.3333, 0.1667, 0.1103], ["Ga", 0.5, 0.5, 0.1103], ["Ga", 0.6667, 0.8333, 0.1103], ["Ga", 0.5, 0.0, 0.1103], ["Ga", 0.6667, 0.3333, 0.1103], ["Ga", 0.8333, 0.6667, 0.1103], ["Ga", 0.8333, 0.1667, 0.1103], ["N", 0.1667, 0.6667, 0.1239], ["N", 0.3333, 1.0, 0.1239], ["N", 0.1667, 0.1667, 0.1239], ["N", 0.3333, 0.5, 0.1239], ["N", 0.5, 0.8333, 0.1239], ["N", 0.5, 0.3333, 0.1239], ["N", 0.6667, 0.6667, 0.1239], ["N", 0.8333, 1.0, 0.1239], ["N", 0.6667, 0.1667, 0.1239], ["N", 0.8333, 0.5, 0.1239], ["N", 0.0, 0.8333, 0.1239], ["N", 1.0, 0.3333, 0.1239], ["Ga", 0.1667, 0.6667, 0.1654], ["Ga", 0.3333, 1.0, 0.1654], ["Ga", 0.1667, 0.1667, 0.1654], ["Ga", 0.3333, 0.5, 0.1654], ["Ga", 0.5, 0.8333, 0.1654], ["Ga", 0.5, 0.3333, 0.1654], ["Ga", 0.6667, 0.6667, 0.1654], ["Ga", 0.8333, 1.0, 0.1654], ["Ga", 0.6667, 0.1667, 0.1654], ["Ga", 0.8333, 0.5, 0.1654], ["Ga", 0.0, 0.8333, 0.1654], ["Ga", 1.0, 0.3333, 0.1654], ["N", 0.0, 0.5, 0.179], ["N", 0.1667, 0.8333, 0.179], ["N", 0.0, 0.0, 0.179], ["N", 0.1667, 0.3333, 0.179], ["N", 0.3333, 0.6667, 0.179], ["N", 0.3333, 0.1667, 0.179], ["N", 0.5, 0.5, 0.179], ["N", 0.6667, 0.8333, 0.179], ["N", 0.5, 0.0, 0.179], ["N", 0.6667, 0.3333, 0.179], ["N", 0.8333, 0.6667, 0.179], ["N", 0.8333, 0.1667, 0.179], ["Ga", 0.0, 0.5, 0.2205], ["Ga", 0.1667, 0.8333, 0.2205], ["Ga", 0.0, 0.0, 0.2205], ["Ga", 0.1667, 0.3333, 0.2205], ["Ga", 0.3333, 0.6667, 0.2205], ["Ga", 0.3333, 0.1667, 0.2205], ["Ga", 0.5, 0.5, 0.2205], ["Ga", 0.6667, 0.8333, 0.2205], ["Ga", 0.5, 0.0, 0.2205], ["Ga", 0.6667, 0.3333, 0.2205], ["Ga", 0.8333, 0.6667, 0.2205], ["Ga", 0.8333, 0.1667, 0.2205], ["N", 0.1667, 0.6667, 0.2341], ["N", 0.3333, 1.0, 0.2341], ["N", 0.1667, 0.1667, 0.2341], ["N", 0.3333, 0.5, 0.2341], ["N", 0.5, 0.8333, 0.2341], ["N", 0.5, 0.3333, 0.2341], ["N", 0.6667, 0.6667, 0.2341], ["N", 0.8333, 1.0, 0.2341], ["N", 0.6667, 0.1667, 0.2341], ["N", 0.8333, 0.5, 0.2341], ["N", 0.0, 0.8333, 0.2341], ["N", 1.0, 0.3333, 0.2341], ["H", 0.3333, 1.0, 0.2558], ["H", 0.1667, 0.1667, 0.2558], ["H", 0.3333, 0.5, 0.2558], ["H", 0.5, 0.8333, 0.2558], ["H", 0.6667, 0.6667, 0.2558], ["H", 0.6667, 0.1667, 0.2558], ["H", 0.8333, 0.5, 0.2558], ["H", 0.0, 0.8333, 0.2558], ["H", 1.0, 0.3333, 0.2558], ["O", 0.9786, 0.0085, 0.6321], ["N", 0.8004, 0.5784, 0.7616], ["O", 0.5548, 0.3362, 0.7438], ["O", 0.3438, 0.1491, 0.6325], ["O", 0.2288, 0.2218, 0.7353], ["N", 0.5524, 0.8846, 0.8479], ["La", 0.9936, 0.5911, 0.723], ["Hf", 0.6428, 0.8409, 0.9272], ["N", 0.1012, 0.4263, 0.7448], ["Hf", 0.64, 0.1653, 0.652], ["O", 0.5438, 0.2597, 0.6797], ["N", 0.7508, 0.2504, 0.7895], ["Hf", 0.9764, 0.038, 0.883], ["O", 0.4849, 0.4602, 0.8679], ["N", 0.3295, 0.8297, 0.9714], ["N", 0.0676, 0.0974, 0.6869], ["O", 0.4902, 0.3125, 0.8005], ["Hf", 0.5238, 0.2871, 0.8686], ["O", 0.4924, 0.9824, 0.6355], ["La", 0.793, 0.5237, 0.9337], ["La", 0.3248, 0.2681, 0.6663], ["O", 0.723, 0.9692, 0.7867], ["O", 0.3387, 0.6997, 0.7639], ["Hf", 0.0036, 0.3584, 0.8993], ["La", 0.6706, 0.7335, 0.8608], ["Hf", 0.3824, 0.0994, 0.8152], ["O", 0.3234, 0.1482, 0.9591], ["La", 0.9485, 0.717, 0.8016], ["N", 0.6988, 0.1293, 0.6882], ["N", 0.4279, 0.9399, 0.8016], ["Hf", 0.3503, 0.8015, 0.8378], ["O", 0.7068, 0.3265, 0.9622], ["O", 0.5651, 0.5544, 0.6884], ["O", 0.2767, 0.3798, 0.7937], ["O", 0.2651, 0.8013, 0.8782], ["O", 0.2567, 0.4169, 0.6895], ["O", 0.4688, 0.5071, 0.7521], ["O", 0.5897, 0.3627, 0.9092], ["O", 0.7942, 0.476, 0.8217], ["La", 0.2646, 0.3996, 0.8496], ["La", 0.2908, 0.8392, 0.6717], ["Hf", 0.6094, 0.211, 0.7164], ["O", 0.6929, 0.3561, 0.6333], ["O", 0.6972, 0.9033, 0.9654], ["O", 0.7802, 0.9089, 0.6748], ["La", 0.5217, 0.1415, 0.9371], ["O", 0.0488, 0.5499, 0.8024], ["Hf", 0.3682, 0.3067, 0.7666], ["O", 0.071, 0.1811, 0.8541], ["N", 0.1288, 0.0152, 0.9036], ["O", 0.2296, 0.469, 0.8971], ["O", 0.1359, 0.8461, 0.6357], ["O", 0.9128, 0.893, 0.8512], ["Hf", 0.14, 0.4711, 0.6585], ["Hf", 0.0923, 0.262, 0.713], ["O", 0.682, 0.688, 0.9106], ["La", 0.5788, 0.7233, 0.7852], ["Hf", 0.9054, 0.2716, 0.7599], ["O", 0.3069, 0.0787, 0.7736], ["Hf", 0.8998, 0.366, 0.8255], ["O", 0.0188, 0.1887, 0.9145], ["O", 0.5116, 0.4843, 0.6355], ["O", 0.5842, 0.5145, 0.9615], ["N", 0.8151, 0.6811, 0.6412], ["O", 0.3213, 0.6191, 0.8224], ["O", 0.7107, 0.6944, 0.8148], ["Hf", 0.9909, 0.8598, 0.6603], ["O", 0.4797, 0.7867, 0.6898], ["La", 0.4419, 0.4752, 0.9224], ["O", 0.556, 0.9578, 0.9158], ["La", 0.6774, 0.9488, 0.7194], ["O", 0.7857, 0.2427, 0.896], ["N", 0.5715, 0.1724, 0.8397], ["O", 0.327, 0.1777, 0.8512], ["La", 0.3627, 0.6003, 0.7202], ["N", 0.4842, 0.0119, 0.7319], ["O", 0.3234, 0.6482, 0.6371], ["Hf", 0.9154, 0.1035, 0.6616], ["O", 0.9169, 0.1252, 0.7378], ["O", 0.802, 0.3295, 0.7341], ["O", 0.0137, 0.4988, 0.6344], ["O", 0.804, 0.145, 0.8406], ["O", 0.2274, 0.9166, 0.8343], ["La", 0.9466, 0.0529, 0.8123], ["O", 0.8021, 0.1519, 0.6319], ["Hf", 0.6411, 0.0624, 0.8775], ["La", 0.2558, 0.6945, 0.9218], ["O", 0.0126, 0.3033, 0.7991], ["O", 0.1779, 0.6162, 0.6902], ["O", 0.0243, 0.4195, 0.859], ["O", 0.9872, 0.923, 0.7812], ["O", 0.9884, 0.3005, 0.6806], ["Hf", 0.6874, 0.3924, 0.7849], ["O", 0.9536, 0.6287, 0.9722], ["O", 0.7783, 0.5261, 0.6993], ["O", 0.1338, 0.79, 0.755], ["O", 0.0126, 0.5137, 0.9213], ["N", 0.4528, 0.0979, 0.8904], ["Hf", 0.3417, 0.8986, 0.7621], ["O", 0.1628, 0.325, 0.6348], ["N", 0.0766, 0.8232, 0.6945], ["O", 0.4492, 0.6813, 0.9325], ["O", 0.9998, 0.9947, 0.9634], ["Hf", 0.6414, 0.0601, 0.8124], ["La", 0.5716, 0.7218, 0.6551], ["Hf", 0.1899, 0.5082, 0.7854], ["O", 0.6667, 0.7442, 0.7368], ["Hf", 0.6585, 0.5568, 0.7305], ["O", 0.2137, 0.33, 0.9581], ["La", 0.0832, 0.9668, 0.7363], ["Hf", 0.6831, 0.4965, 0.6615], ["O", 0.7641, 0.9564, 0.8912], ["Hf", 0.1418, 0.133, 0.9405], ["Hf", 0.256, 0.9872, 0.8763]]}, "definitions": "The barrier for holes is the channel's valence edge less the insulator's, and that for electrons is the insulator's conduction edge less the channel's. By our own rule, the glass's valence edge passes over one filled level for every 20 anions, which in oxides usually puts it 0.2 to 0.7 eV under the highest, and with nitrogen can put it further. Its conduction edge passes over up to as many empty levels that are spread over fewer than ten atoms.", "run_times": ["r²SCAN and HSE06 on the channel's crystal (4 atoms): 11 s on 16 vCPUs (Intel Xeon).", "melt, quench and vibrations of the glass with PET-MAD, 6 runs (100 atoms): 1,857 to 4,046 s each on 4 vCPUs (AMD EPYC).", "r²SCAN relaxation of the glass in the DFT code, 6 runs (100 atoms): 203 to 809 s each on 16 vCPUs (Intel Xeon).", "levels of the glass in the DFT code, once with HSE06 and twice with dielectric-dependent PBE0, 6 runs (100 atoms): 715 to 841 s each on 16 vCPUs (Intel Xeon).", "melt and quench of the insulator on the channel with PET-MAD, 10 runs (282 atoms): 498 to 2,034 s each on 16 vCPUs (AMD EPYC, Intel Xeon).", "r²SCAN relaxation of the stack in the DFT code, 10 runs (372 atoms): 534 to 1,043 s each on 16 vCPUs (AMD EPYC, Intel Xeon)."]}